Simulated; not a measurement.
{"formula": "Cs2CoCrSe4", "space_group": "Fddd", "property": "Bader charges", "method": {"name": "r²SCAN+rVV10, with Bader's analysis of the density", "program": "our DFT code", "known_error": "In our tests on over 100 crystals, our DFT code's and VASP's mean charges of an element differed by 0.01 e in the median, and by about 0.3 e at most, in perchlorates, where our DFT code's match a calculation with all the electrons."}, "notes": ["A Bader charge is not an oxidation state: in a salt it's usually smaller, and in an alloy it also counts how the atoms share the space.", "Our own script averages the atoms' charges, and gives any maximum of the density on a bond between two like atoms of a non-metal or metalloid to those atoms.", "Electrons between the atoms, as in an electride, count as an atom's unless the density has a maximum there.", "The remaining notes are on the crystal's structure and ground state.", "A non-collinear magnetic order, of which none was calculated, may be lower.", "Without a U, r²SCAN+rVV10 can turn an insulating sulfide or selenide with moments into a metal, as r²SCAN did GaV₄S₈ in our tests, though most such metals had no gap in HSE06 either.", "r²SCAN+rVV10 can give a metal moments that are too large, or that the real one lacks, and can choose the wrong order."], "caution": "The crystal's structure or ground state is in some doubt; see the notes after the results.", "values": {"mean_charges_e": {"Cs": 0.81, "Co": 0.69, "Cr": 1.15, "Se": -0.86}, "mean_basin_volumes_Å3": {"Cs": 38.5, "Co": 13.7, "Cr": 11.8, "Se": 38.1}}, "structure": {"origin_choice": 2, "cell": {"a": 5.829, "b": 13.961, "c": 25.048}, "sites": [["Cs", "16g", 0.125, 0.125, 0.4472], ["Co", "8a", 0.125, 0.125, 0.125], ["Cr", "8b", 0.125, 0.125, 0.625], ["Se", "32h", 0.1205, 0.2818, 0.9265]], "relaxed_in": "r²SCAN+rVV10", "starting_structure": "a calculated one from the Alexandria database"}, "ground_state": {"method": "r²SCAN+rVV10", "program": "our DFT code", "energy_above_hull_meV_per_atom": 29, "magnetic_order": "antiferromagnetic"}, "notes_on_the_results": {"notes": ["The remaining notes are on the crystal's structure and ground state.", "In its magnetic order, a distortion shifts atoms by up to 0.01 Å, which is averaged out in the structure that is given."]}, "run_times": {"this_property": ["Our DFT code, r²SCAN+rVV10 single point with Bader charges (32 atoms, 120 k-points, spin-polarised): 5.4 min on 16 vCPUs (Intel Xeon)."]}}